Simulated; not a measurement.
{"step": "SiCl2N(C(CH3)(NCH(CH3)2))(CH(CH3)2)* → iPr-amd* + SiCl2*", "abbreviations": {"iPr-amd": "N,N'-diisopropylacetamidinate, C8H17N2"}, "face": "CoSi₂(110)", "about": "Part of a network of reactions for the thermal atomic layer deposition of CoSi2 on itself. The slab was cut from the crystal at rev-vdW-DF2's lattice (a = 5.349 Å), and is 7.6 Å thick, with its lowest 60% of atoms held and Co and Si outermost. In rev-vdW-DF2 its surface energy is 16% above that of the lowest face that was tried, (111), at chemical potentials midway between those of the film's equilibria with its two neighbouring solids. In rev-vdW-DF2's tests of this slab with Cl, CO and an adatom, a finer k-mesh than the energies' moved an energy of adsorption by up to 0.03 eV (1.8%), a wider cell (where the site was the same) by 0.02 eV (1.3%), and more held layers by 0.03 eV (1.8%), where the percentages are of those energies' mean size.", "method": "Plane-wave PAW DFT in our DFT code. rev-vdW-DF2 made the structures and vibrations, from starts that learned potentials proposed, and r²SCAN+rVV10, optB88-vdW and RPBE are single points on those structures. optB88-vdW is close kin to rev-vdW-DF2, so their agreement shows little, and RPBE has no dispersion, so it binds large fragments too weakly. A star marks what is adsorbed. Each fragment is alone in its cell on a clean face, where a film that grows is crowded and rough. Energies are electronic, with no zero-point energy unless they say so. The slab is Co40Si80, with its lowest 72 atoms held, in a cell of 1.62 nm² by 25 Å, with a dipole correction. Its k-mesh is 2×2 shifted for structures and 2×2 shifted for energies, which are extrapolated from a Gaussian smearing of 0.2 eV. Each energy had a search for lower electronic states. rev-vdW-DF2's also tested for a magnet, and the other methods have spin only where it found one. Wavenumbers are with the slab held still, so by the reduced mass the stretch of a bond to one of its atoms is too low, by up to about half where that atom is much the lighter. Reactants and products are each at their lowest found, and apart, from runs that aren't among those timed here. Atoms count as bonded within 1.22 times the sum of their covalent radii plus 0.1 Å, and hollows of different stacking aren't told apart.", "search": "The learned potential PET-MAD began 18 scans and 40 guesses with the bonds half made, and refined the lowest, which it also tried at 24 other places. Another learned potential climbed from 32 copies of the lowest tops. DFT tried 4 of the lowest paths, and a lower one may exist. Moves between sites and conformers are taken to be faster than the step. One calculator jumped between all these structures, which is the likely cause of any warning on its trajectory's energy.", "known_errors": ["Against 15 barriers of small molecules on Ru, Rh, Ir and NiAl, derived from measurements (three are those of functionals that match molecular beams, one of them RPBE), the mean absolute error was 0.41 eV (46% of the mean size) in rev-vdW-DF2, 0.50 (55%) in r²SCAN+rVV10, 0.35 (39%) in optB88-vdW and 0.16 (18%) in RPBE. On average rev-vdW-DF2 put the 7 from the gas 0.56 eV (77%) too low, the 5 splittings on the surface 0.29 eV (31%) too low and the 3 recombinations 0.28 eV (22%) too high. In rev-vdW-DF2, 29 differences between them of over 0.2 eV (0.87 on average) were 58% off, and 86% had the right sign. So rev-vdW-DF2 missed our pass mark (0.2 eV and 25%, with differences under 50% off and 85% right in sign). RPBE met it. Trends between faces are barely tested. No measured case had a halogen, a precursor or a large ligand, or was on Mo or a silicide.", "A random 162 steps were searched again on PET-MAD alone, about three times as hard and from another seed. In rev-vdW-DF2 its top was over 0.1 eV lower (about 14% of a typical barrier) in 24, and that much higher in 11. Only 10 of the lower ones were converged saddles that lead to the products, and those were at most 0.5 eV lower.", "As a test of the program alone, VASP made r²SCAN+rVV10 single points on the same structures for 1099 steps of smaller fragments without spin. Its barriers differed from our DFT code's by a mean 0.004 eV (0.6% of their mean size), and by at most 0.03."], "outcome": "The top is a saddle that was converged on DFT's forces, with a negative curvature along its mode. DFT relaxations from its two sides gave the structures before and after it. Those could stop at 0.05 eV/Å, so either may be a shelf and no true minimum.", "top_above_the_reactants_eV": {"rev-vdW-DF2": 0.35, "r²SCAN+rVV10": 0.54, "optB88-vdW": 0.31, "RPBE": 0.28, "range": "0.26 eV, 70% of their mean size (0.23 eV without RPBE)"}, "reaction_energy_eV": {"rev-vdW-DF2": -0.36, "r²SCAN+rVV10": -0.3, "optB88-vdW": -0.39, "RPBE": -0.74, "range": "0.44 eV, 98% of their mean size (0.09 eV without RPBE)", "signs": "agree"}, "rates": {"about": "By transition-state theory, at kT/h over the highest in free energy of the top and the two sides, with no tunnelling, diffusion or count of equivalent paths. Where two fragments meet, a constant is per site, and is to be multiplied by both coverages. The adsorbate's atoms vibrate harmonically on a rigid slab, with imaginary modes and those under 50 cm⁻¹ raised to that, which understates the entropy of what is loosely bound.", "°C": [200, 300, 400], "forward": {"rev-vdW-DF2_zero_point_change_to_the_top_eV": -0.04, "rev-vdW-DF2_prefactor_over_the_top_at_300_°C_per_s": "2.1e+13", "log10_rate_constant_per_s": {"rev-vdW-DF2": [9.9, 10.5, 11.0], "r²SCAN+rVV10": [7.9, 8.9, 9.6], "optB88-vdW": [10.4, 10.9, 11.3], "RPBE": [10.7, 11.2, 11.5], "range": [2.8, 2.3, 1.9], "range_without_RPBE": [2.5, 2.0, 1.7]}}, "backward": {"rev-vdW-DF2_zero_point_change_to_the_top_eV": -0.01, "rev-vdW-DF2_prefactor_over_the_top_at_300_°C_per_s": "4.3e+11", "log10_rate_constant_per_s": {"rev-vdW-DF2": [4.1, 5.4, 6.4], "r²SCAN+rVV10": [2.8, 4.4, 5.4], "optB88-vdW": [4.3, 5.6, 6.5], "RPBE": [0.8, 2.7, 4.0], "range": [3.5, 2.9, 2.5], "range_without_RPBE": [1.5, 1.2, 1.1]}}}, "in_rev-vdW-DF2": {"apart": {"SiCl2N(C(CH3)(NCH(CH3)2))(CH(CH3)2)*": "N to 1 Co and 1 Si; Si to 1 Co", "iPr-amd*": "N to 1 Co; N to 1 Si", "SiCl2*": "Si to 1 Co and 1 Si"}, "along_the_path": {"before": {"eV_against_the_top_on_the_structures_mesh": -0.23, "parting_N17–Si28_Å": 1.86, "bonded": "N to 1 Co; Si to 1 Co and 1 Si"}, "top": {"eV_against_the_top_on_the_structures_mesh": 0.0, "parting_N17–Si28_Å": 2.44, "bonded": "N to 1 Co; N to 1 Si; Si to 1 Co"}, "after": {"eV_against_the_top_on_the_structures_mesh": -0.6, "parting_N17–Si28_Å": 3.89, "bonded": "N to 1 Co; N to 1 Si; Si to 1 Co and 1 Si"}}, "at_the_top": {"bonds_to_the_slab_Å": {"N6–Co(s)": [2.01], "N17–Si(s)": [1.98], "Si28–Co(s)": [2.13]}, "own_bonds_Å": {"C1–C5": 1.51, "C5–N6": 1.31, "N6–C7": 1.5, "C7–C9": 1.53, "C7–C13": 1.53, "C5–N17": 1.41, "N17–C18": 1.53, "C18–C20": 1.53, "C18–C24": 1.52, "Si28–Cl29": 2.09, "Si28–Cl30": 2.1}, "bader_charge_e": -0.41, "bader_charges_e": {"C1": 0.03, "C5": 0.95, "N6": -1.09, "C7": 0.3, "C9": 0.02, "C13": 0.02, "N17": -1.28, "C18": 0.26, "C20": 0.0, "C24": 0.02, "Si28": 1.67, "Cl29": -0.73, "Cl30": -0.73}, "work_function_eV": {"clean": 5.1, "with_it": 4.24}, "d_band_centre_of_the_bonded_atoms_when_clean_eV": -1.15, "largest_move_of_a_slab_atom_Å": 0.29, "wavenumbers_cm-1": "135i 34 46 59 61 83 102 105 128 134 139 149 160 176 189 204 212 227 230 254 265 280 307 340 349 377 401 418 436 472 506 520 570 606 697 749 780 857 884 901 911 933 937 961 999 1012 1094 1108 1119 1120 1144 1150 1216 1288 1298 1345 1346 1351 1356 1365 1370 1374 1417 1422 1426 1428 1437 1440 1445 1453 1458 1463 1535 2782 2916 2936 2941 2944 2956 2988 3000 3004 3008 3016 3019 3020 3035 3057 3063 3092", "structure_Å": "C1 0.00 0.00 4.34; H2 0.68 0.81 4.62; H3 0.36 -0.93 4.79; H4 -0.98 0.23 4.76; C5 -0.08 -0.10 2.83; N6 -1.12 -0.54 2.18; C7 -2.28 -1.12 2.93; H8 -2.84 -1.66 2.14; C9 -1.93 -2.23 3.93; H10 -1.66 -1.86 4.93; H11 -1.12 -2.86 3.55; H12 -2.82 -2.87 4.05; C13 -3.25 -0.07 3.46; H14 -4.18 -0.57 3.77; H15 -2.87 0.49 4.33; H16 -3.50 0.66 2.67; N17 1.02 0.42 2.13; C18 2.39 -0.08 2.59; H19 2.99 -0.01 1.66; C20 2.36 -1.55 3.00; H21 3.36 -1.98 2.86; H22 2.10 -1.68 4.07; H23 1.66 -2.14 2.40; C24 3.19 0.76 3.58; H25 2.71 0.87 4.57; H26 4.15 0.24 3.74; H27 3.42 1.75 3.18; Si28 0.65 2.83 2.09; Cl29 1.82 3.77 3.55; Cl30 -1.18 2.81 3.14; Co(s) -1.33 -0.37 0.19; Si(s) 0.80 0.50 0.17; Co(s) 0.85 2.80 -0.02"}}, "notes": ["Whatever has over nine atoms other than H is in a wider cell than the rest. Each energy is taken against its own cell's clean slab."], "run_times": ["a search for a fragment's poses with the learned potential PET-MAD (150 atoms): 4,648 s on 16 vCPUs (Intel Xeon).", "a search for a step's saddles with the learned potential PET-MAD (150 atoms): 3,724 s on 16 vCPUs (AMD EPYC).", "rev-vdW-DF2 search for a saddle and its ends in our DFT code, with the learned potential PET-MAD choosing the steps, 2 runs (150 atoms): 837 to 1,542 s each on 16 vCPUs (AMD EPYC, Intel Xeon).", "rev-vdW-DF2 relaxation of a slab in our DFT code (120 atoms): 55 s on 16 vCPUs (AMD EPYC).", "rev-vdW-DF2 single point on a slab in our DFT code, with a search for lower electronic states, 3 runs (120 to 150 atoms): 35 to 497 s each on 16 vCPUs (AMD EPYC).", "r²SCAN+rVV10 single point on a slab in our DFT code, with a search for lower electronic states, 2 runs (120 to 150 atoms): 194 to 339 s each on 16 vCPUs (AMD EPYC, Intel Xeon).", "optB88-vdW single point on a slab in our DFT code, with a search for lower electronic states, 2 runs (120 to 150 atoms): 44 to 57 s each on 16 vCPUs (AMD EPYC).", "RPBE single point on a slab in our DFT code, with a search for lower electronic states, 2 runs (120 to 150 atoms): 87 to 92 s each on 16 vCPUs (Intel Xeon).", "searches for saddles and their ends with a learned potential, and not DFT (150 atoms): 39 s on one shared H100.", "rev-vdW-DF2 force constants of an adsorbate by finite differences in our DFT code, 5 runs (150 atoms): 804 to 3,190 s each on 16 vCPUs (AMD EPYC, Intel Xeon)."]}